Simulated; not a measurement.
{"title": "A matched pair for the selective deposition of SiO₂: SiH(NMe₂)₃, with no inhibitor, on Cu(111) and on SiO₂", "precursor": "SiH(NMe₂)₃ [tris(dimethylamino)silane]", "series": ["Selective deposition: SiH(NMe₂)₃ [tris(dimethylamino)silane], with no inhibitor, on two surfaces. The first is each member in turn, and the second is amorphous SiO₂ with 4.1 OH per nm²", "Selective deposition: each precursor, with no inhibitor, on two surfaces. The first is bare Cu(111), and the second is amorphous SiO₂ with 4.1 OH per nm²"], "method": "Plane-wave PAW DFT, on periodic slabs. Learned potentials quenched any glass and proposed the poses and paths, and r²SCAN+rVV10 refined the lowest, so it gives the structures, bond lengths and charges. The other functionals' energies are single points on those structures, with hybrids only where the slab has a gap. A lower pose or path may exist, and only a few sorts of first reaction were searched.", "known_errors": "Such calculations failed our test of whether they predict a measured selectivity. A kinetic rule, which we fixed beforehand, turned their energies into a call of growth on one surface, on the other, or with no selectivity. It was right for 22 of 50 published cases (44%), where always saying “no selectivity” is right for 25. Of the 25 selective cases it got 6 and had 3 backwards, and it called 9 of the other 25 selective. Where all the functionals agreed it was right for 19 of 38. On 24 further cases it got 11, as does that same guess. This tests the slabs, the energies and that rule together, and says nothing of any one energy's accuracy. The simpler comparisons of rates that are given here weren't tested themselves, and neither they nor the methods' agreement should be read as a forecast of whether or where a film grows. Each surface is one small, ideal patch, which is taken to stay as it is. A rate is that of the most reactive site that was found, however scarce, so a face with few such sites can seem as reactive as one with many. Steps, grain boundaries, dirt, later reactions, the precursor's decomposition in the gas and the growth of nuclei are left out, so a ratio of first steps' rates isn't a film's selectivity. This method's transition states missed our check against measurements: r²SCAN+rVV10 put 18 of 19, mostly of small molecules on silicon and metals, lower against the gas than experiments do, and was off by 0.38 eV on average (76% of their mean size, or 3.7 decades in a rate at 250 °C), and rev-vdW-DF2 by 0.30 eV (59%). A second check judged r²SCAN+rVV10's mean errors by pass marks that we fixed beforehand. Its measurements are mostly of small molecules, and its desorptions mostly of weakly bound ones, near 200 K. The 55 free-energy barriers to desorption from metals were 22% off, mostly too high, which passes, but is no better than guessing one value for all (rev-vdW-DF2 was 30% off, mostly too low, and misses). Without Au and Ag r²SCAN+rVV10's error is 32%, which would miss. The 31 on bare oxides and graphite were 18% off, which passes (rev-vdW-DF2 was 29% off, and misses). The 20 prefactors of desorption were 1.5 decades off, mostly too high, which only just passes, but is no better than guessing one value for all. The 16 free-energy barriers to a first reaction on metals were 26% off, mostly too low, which misses (rev-vdW-DF2 was 26% off, mostly too low, and misses). The 14 free-energy barriers to a layer's decomposition on metals were 51% off, mostly too high, which misses, and is no better than guessing one value for all (rev-vdW-DF2 was 50% off, and misses). The worst was four times too high, in a perfect layer that left its fragments no free site, and 3 more layers gave no value. The 10 chances that a precursor reacts at a collision were 4.2 decades off, too high in 8, which misses, and is no better than guessing one value for all (rev-vdW-DF2 was 4.0 decades off, too high in 8, and misses). About half of those references are our estimates from the dose that saturates a face, whereas the calculation is for its best site. The 12 chances that H₂ or CH₄ reacts at a collision with a metal were 1.6 decades off, too high in 12, which passes (rev-vdW-DF2 was 1.0 decades off, too high in 10, and passes). The 43 full layers' densities were 27% off, which misses. On metals the outcome was right for 42 of 43 molecules that react on heating, and 18 of 27 that leave whole, which misses. Another 5 of its slowest cases hadn't ended. No rate was checked for a precursor of Mo, Ru or Hf, on a native oxide, or for any precursor on a layer. The SiO₂ slab isn't in its lowest form. The values here count from the slab as it was prepared, unless they say otherwise.", "definitions": "Energies are electronic ones, in eV, with no zero-point term. A binding energy, a top and a reaction energy count from the surface and the molecule apart, and are negative where they lie lower. A reaction's top is its highest saddle, or what stands in for one, and its products may lie higher still. Its barrier is that top above the whole molecule's bound state, as it's given. No barrier was searched between that state and the gas or a path's start, so the desorption barrier is taken as the binding's size. A reaction's values are those of the site where its path was followed, and its product may lie lower at another. A table of the fastest reaction's rates takes each method's own fastest at each temperature. A star marks what is bound to the surface, and ·H a molecule or ligand that has taken up a hydrogen.", "rates": {"about": "Rates are by transition-state theory, from each named method's energies on r²SCAN+rVV10's structures, with a value for each temperature. The spread is the range of the methods' logarithms. rev-vdW-DF2 and optB88-vdW are close kin, so their agreement shows little. Gases are ideal, with their translation, rigid rotation, symmetry number and spin. Calculated vibrations are r²SCAN+rVV10's harmonic ones, of the whole molecule and of the surface's light atoms that it engages. A small imaginary one counts as real, and any under 50 cm⁻¹ is raised to that. Estimated vibrations come from a rule of ours, which turns a gas's rigid motions into soft vibrations and is fitted to calculated ones, so their prefactors are only typical ones. On 919 calculated states, most of them outside that fit, it misses the free energy's thermal part by 12% on average (about 13-fold in a rate at 280 °C), and by far more with bulky ligands, so it's shifted to match a like calculated state where there is one. Every site is taken to cover 0.2 nm², to match the calculated one, to ignore its neighbours and to trap each molecule that strikes it while it's empty. Desorption follows from that by detailed balance. “At once” marks a constant over kT/h, about 10¹³ s⁻¹, where this theory fails and no spread is given. A reaction's rate is how fast an unreacted site is converted for good, if that were its only reaction. A product can fall back until its by-product leaves, or until a further step uses it up, which is assumed to take a second. Only the time that a site spends unreacted is counted, so a rate can exceed that step's. An H atom that splits off an arriving molecule on a metal is assumed not to return. The rate includes the wait for a molecule, so it can't exceed the collisions, and methods that all reach that limit may still differ on the barrier. Tunnelling, other conformers and a weakly bound molecule's free gliding are left out, so the spread isn't the whole error. These are single steps on an ideal face, and not rates of growth.", "celsius": [150, 250, 350], "pressures_Pa": {"precursor": 10}}, "surfaces": {"Cu(111)": {"is": "bare Cu(111)", "work_function_eV": {"r²SCAN+rVV10": 4.93}}, "SiO₂": {"is": "amorphous SiO₂ with 4.1 OH per nm²", "note": "This is one patch of 1.5 nm² of one glass, whose sites differ from each other and from other patches'. It has strained small rings, and hollows about 5 Å deep.", "slab's_band_edges_from_the_vacuum_eV": {"r²SCAN+rVV10": {"highest_filled": -8.15, "lowest_empty": -1.93}, "HSE06-D3(BJ)": {"highest_filled": -9.09, "lowest_empty": -1.75}}}}, "precursor_on_the_clean_surfaces": {"Cu(111)": {"cell": "0.88 nm², 64 atoms before the gas, 4×4 k-points and 510 eV", "whole_molecule": {"held_by": "1 bond between its N and the face's Cu", "shortest_distances_Å": {"its N to the face's Cu": 2.28}, "its_most_stretched_bond": "Si–N, by 3%", "bader_charge_of_the_bound_molecule_e": 0.02, "binding_energy_eV": {"r²SCAN+rVV10": -1.15, "rev-vdW-DF2": -0.75, "optB88-vdW": -0.91, "spread": "0.40 eV (35%)"}, "vibrations": "calculated", "desorption": {"log10_prefactor_per_second_at_250_C": 19.0, "log10_rate_constant_per_second": {"r²SCAN+rVV10": [6.1, 8.6, 10.3], "rev-vdW-DF2": [10.9, 12.5, "at once"], "optB88-vdW": [9.1, 11.0, 12.3], "spread": [4.8, 3.9, null]}}}, "fastest_reaction_by_r²SCAN+rVV10_at_250_C": {"equation": "SiH(NMe₂)₃ → Si(NMe₂)₃* + H*", "doubts": ["Some of these results are doubtful; see the notes after them."], "sort": "scission of its Si–H bond", "lengths_at_its_top_Å": {"Si–H, parting": 1.71}, "bader_charge_of_the_gas's_atoms_at_its_end_e": -0.32, "barrier_eV": {"r²SCAN+rVV10": 0.16, "rev-vdW-DF2": 0.2, "optB88-vdW": 0.27, "spread": "0.11 eV (69%)"}, "top_eV": {"r²SCAN+rVV10": -0.99, "rev-vdW-DF2": -0.55, "optB88-vdW": -0.63, "spread": "0.44 eV (44%)"}, "reaction_energy_eV": {"r²SCAN+rVV10": -1.59, "rev-vdW-DF2": -1.0, "optB88-vdW": -1.04, "spread": "0.59 eV (37%)"}, "vibrations": "calculated", "log10_prefactor_per_second_at_250_C": 12.8, "notes_on_the_results": {"doubts": ["By r²SCAN+rVV10 at 250 °C its H could return within a second, so its rate holds only if that H is carried off.", "Its reaction energy is that of a lower form of the product, to which no way was calculated."]}}, "log10_rate_of_the_fastest_reaction_per_site_per_second": {"r²SCAN+rVV10": [4.3, 4.3, 4.2], "rev-vdW-DF2": [4.0, 3.0, 2.2], "optB88-vdW": [4.3, 3.7, 2.9], "spread": [0.3, 1.3, 2.0]}, "other_reactions": [{"equation": "SiH(NMe₂)₃ → SiH(NMe₂)₂* + NMe₂*", "r²SCAN+rVV10": {"top_eV": -0.08, "reaction_energy_eV": -0.99}, "notes_on_the_results": {"doubts": ["At 250 °C its product mostly falls back."]}}]}, "SiO₂": {"cell": "1.45 nm², 101 atoms before the gas, 1×1 k-points and 540 eV", "whole_molecule": {"held_by": "2 hydrogen bonds between its N and the face's H", "shortest_distances_Å": {"its N to the face's H": 1.69}, "bader_charge_of_the_bound_molecule_e": 0.16, "binding_energy_eV": {"r²SCAN+rVV10": -1.26, "rev-vdW-DF2": -1.2, "optB88-vdW": -1.51, "HSE06-D3(BJ)": -1.34, "ωB97M-V": -1.24, "spread": "0.31 eV (25%)"}, "vibrations": "calculated", "desorption": {"log10_prefactor_per_second_at_250_C": 19.8, "log10_rate_constant_per_second": {"r²SCAN+rVV10": [6.1, 8.7, 10.5], "rev-vdW-DF2": [6.8, 9.3, 11.0], "optB88-vdW": [3.2, 6.4, 8.5], "HSE06-D3(BJ)": [5.2, 8.0, 9.9], "ωB97M-V": [6.4, 9.0, 10.7], "spread": [3.6, 2.9, 2.5]}}}, "fastest_reaction_by_r²SCAN+rVV10_at_250_C": {"equation": "O–H* + SiH(NMe₂)₃ → O–SiH(NMe₂)₂* + HNMe₂", "sort": "exchange of its NMe₂ with the face's O–H", "lengths_at_its_top_Å": {"O–H, parting": 1.69, "H–N, forming": 1.01, "Si–O, forming": 1.83}, "barrier_eV": {"r²SCAN+rVV10": 0.61, "rev-vdW-DF2": 0.65, "optB88-vdW": 0.68, "HSE06-D3(BJ)": 0.72, "ωB97M-V": 0.56, "spread": "0.16 eV (26%)"}, "top_eV": {"r²SCAN+rVV10": -0.66, "rev-vdW-DF2": -0.55, "optB88-vdW": -0.82, "HSE06-D3(BJ)": -0.62, "ωB97M-V": -0.67, "spread": "0.27 eV (41%)"}, "desorption_barrier_of_the_by_product_eV": {"r²SCAN+rVV10": 0.26, "rev-vdW-DF2": 0.21, "optB88-vdW": 0.32, "HSE06-D3(BJ)": 0.24, "ωB97M-V": 0.27, "spread": "0.11 eV (42%)"}, "vibrations": "calculated", "log10_prefactor_per_second_at_250_C": 12.4}, "log10_rate_of_the_fastest_reaction_per_site_per_second": {"r²SCAN+rVV10": [2.6, 1.5, 0.7], "rev-vdW-DF2": [1.4, 0.5, -0.1], "optB88-vdW": [3.4, 3.1, 2.1], "HSE06-D3(BJ)": [2.1, 1.1, 0.4], "ωB97M-V": [2.8, 1.7, 0.8], "spread": [2.0, 2.6, 2.2]}, "other_reactions": [{"equation": "O–H* + SiH(NMe₂)₃ → O–Si(NMe₂)₃* + H₂", "r²SCAN+rVV10": {"top_eV": 0.28, "the_same_with_the_product_settled_to_a_lower_form_which_the_rates_do_not_use_eV": -1.94}}]}}, "comparison": {"about": "These are calculated steps on ideal slabs, and no forecast of whether or where a film grows, even where the methods agree. A rule that we built on such steps called 22 of 50 published cases of selective deposition rightly (44%), where always saying “no selectivity” gets 25. What follows comes from the same states as the rates above. The precursor's uptake is how often an empty site gains it for at least a second. Where the bound molecule stays that long, every collision is assumed to count, less any that a calculated saddle before that state turns back. Otherwise it's the collisions times the chance of its likeliest reaction that leaves its central atom there. It has a range where a product can fall back or carry that atom off, or where the whole molecule, if it ignored its neighbours, would fill most sites but leaves within a second, as the further step that uses that state up takes a second or no time. Where r²SCAN+rVV10 has a by-product leave within that second, its calculated exit is the further step, and gives no range.", "log10_of_the_precursor's_uptake_on_Cu(111)_over_that_on_SiO₂": {"r²SCAN+rVV10": [1.7, 2.8, 3.5], "rev-vdW-DF2": [2.6, 2.6, 2.4], "optB88-vdW": [0.1, 0.6, 0.8], "spread": [2.5, 2.2, 2.7]}, "at_250_C": "By r²SCAN+rVV10, on Cu(111) the precursor is taken up by reacting (SiH(NMe₂)₃ → Si(NMe₂)₃* + H*), at about 10^4 s⁻¹. On Cu(111) that holds only if the H that it loses doesn't return. On SiO₂ the precursor is taken up by reacting (O–H* + SiH(NMe₂)₃ → O–SiH(NMe₂)₂* + HNMe₂), at about 10^1 s⁻¹. Its calculated uptake is at least tenfold faster on Cu(111) by r²SCAN+rVV10 and rev-vdW-DF2, but within tenfold on the two by optB88-vdW. It's over 1 s⁻¹ on both by all 3 methods."}, "run_times": {"about": "Measured hours of all the calculations that this pair draws on, most of which other records share. A card is a GPU.", "programs": ["dft", "dft", "PET-MAD-S 1.6.0", "simple-dftd3 1.7"], "r²SCAN+rVV10": {"core_hours": 603.15}, "rev-vdW-DF2": {"core_hours": 29.92}, "optB88-vdW": {"core_hours": 31.75}, "HSE06-D3(BJ)": {"core_hours": 0.07, "card_hours": 0.06}, "ωB97M-V": {"core_hours": 0.19, "card_hours": 0.11}, "searches, and other runs": {"core_hours": 118.79, "card_hours": 0.07}}}